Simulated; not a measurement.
{"formula": "BaMnCm2S5", "space_group": "I4/mcm", "property": "refractive index and optical absorption", "method": {"name": "r²SCAN by independent particles, moved to HSE06's gap, without excitons, local fields, phonons or spin–orbit coupling", "program": "dft", "known_error": "We have no test on magnets, and in our tests on 54 other crystals with direct gaps over 1.2 eV, it missed the refractive index measured below the gap by 3% on average."}, "notes": ["The onsets share the error of HSE06's gap. We have no test on such magnets, and in our tests on four magnetic dioxides of actinides HSE06 missed the measured gap by 0.3 eV on average.", "The remaining notes are on the crystal's structure and ground state.", "Nearly all the compounds of Cm from which the hull is built are copies of like elements' compounds, so a missing competing phase is likelier than usual.", "r²SCAN can choose the wrong magnetic order, or give one to a crystal that really has none."], "caution": "The crystal's structure or ground state is in some doubt; see the notes after the results.", "structure": {"cell": {"a": 7.815, "c": 13.701}, "sites": [["Ba", "4a", 0, 0, 0.25], ["Mn", "4b", 0, 0.5, 0.25], ["Cm", "8h", 0.162, 0.662, 0], ["S", "4c", 0, 0, 0], ["S", "16l", 0.1519, 0.6519, 0.3678]], "relaxed_in": "r²SCAN", "starting_structure": "a guess, made by putting other elements into another crystal's structure, with its cell estimated from like compounds, by learned potentials and a fit to DFT's volumes"}, "values": {"refractive_index_at_long_wavelengths": 2.63, "electronic_permittivity": 6.91, "refractive_index_at_589_nm": 2.87, "refractive_index_at_589_nm_by_polarisation": {"across c": 2.86, "along c": 2.89}, "birefringence_at_long_wavelengths": 0.016, "birefringence_at_589_nm": 0.027, "abbe_number": null, "onset_of_direct_absorption_at_1_per_μm_eV": 2.42, "onset_above_band_gap_eV": 0.13, "onset_of_direct_absorption_at_10_per_μm_eV": 2.91, "direct_absorption_at_589_nm_per_μm": 0, "efficiency_of_an_ideal_solar_cell_0.5_μm_thick_by_direct_absorption_percent": 13.5}, "ground_state": {"method": "r²SCAN", "program": "dft", "energy_above_hull_meV_per_atom": 26, "magnetic_order": "antiferromagnetic"}, "notes_on_the_results": {"notes": ["Every transition is moved up by 0.54 eV, which makes the least direct gap 2.29 eV, as in HSE06. That is also its band gap.", "The transition across r²SCAN's least direct gap, at Γ, is weak: its Kane energy 2|p|²/m is 0.07 eV, as a mean over polarisations (0.11 across c and 0.00 along c). The first transition at that point whose mean Kane energy is 1 eV or more lies 1.79 eV higher.", "Some polarisation reaches 1 per μm at 2.39 eV, and at 2.55 eV all of them do, a spread of 0.16 eV. By axis, it is first reached at 2.39 eV across c and 2.55 eV along c.", "Up to 9 eV, the mean ε₂, smoothed, has a peak of 8.5 at 6.4 eV.", "The mean index rises by 0.2781 from 656 to 486 nm, for an Abbe number of 6.7, which doesn't count, since the crystal absorbs at or near those wavelengths.", "Sunlight (AM1.5G) offers 9.1 mA/cm² above the band gap of 2.29 eV, of which a film 500 nm thick on a mirror, with no reflection at its front, absorbs 7.4. With only the radiative loss of a perfect absorber with that gap, a film's efficiency would be 13.5%.", "In a magnet one shift for all transitions is crude, and those within an ion's own shell, which colour many such crystals, are missing. Its magnetic order, with its orbitals, has less symmetry than the given structure, and so adds to any difference between polarisations. Domains, or warmth, would average that part out. If p, d or f levels of Cm form a band edge, spin–orbit coupling mixes them, which can brighten a weak or forbidden transition, though not one that parity forbids, and can shrink the spread between polarisations. r²SCAN misplaces the f levels of Cm, so the transitions from or to them are unreliable.", "The remaining notes are on the crystal's structure and ground state.", "In rougher runs, whose k-points may differ, another magnetic order has nearly the lowest one's energy, and a gap in r²SCAN that is about 0.3 eV narrower.", "Without a U, the gap in r²SCAN of a compound with moments on an open d shell can be several times too narrow."]}, "run_times": {"this_property": ["HSE06 single point (18 atoms, 16 k-points, spin-polarised): 4.5 min on 16 vCPUs (AMD EPYC).", "r²SCAN single point with independent-particle optics, 2 runs (18 atoms, 5×5×5 k-mesh, spin-polarised): 2.0 min (1 k-point for the optics, 99 empty bands) and 17 min (146 empty bands) on 16 vCPUs.", "Together these used 6.1 vCPU-hours."]}}